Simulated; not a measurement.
{"formula": "Li2PtGa2", "space_group": "R-3m", "property": "orbital make-up of the electronic states", "method": {"name": "r²SCAN, with Löwdin's projections of the states", "program": "our DFT code", "known_error": "In our tests on 61 crystals, our DFT code and VASP agreed within 0.05 eV on a centre and 1 point on a share nine times in ten, but another choice of orbitals often changes a share by 10 to 60% of itself, and typically moves a centre by 0.1 eV, or by 0.3 for an early metal's d and 0.7 for a metal's p."}, "notes": ["Our DFT code projects the states on free atoms' orbitals, made orthogonal by Löwdin's method, and our own script averages over energy, so counts and shares are approximate.", "A shell's centre is the mean energy of the middle 80% of its filled states, over all its element's atoms, and its marks are the means around their 10% and 90% points. Its count includes its share of the bonds, so a formally empty shell has one too.", "Energies are from the Fermi level, and states are counted down to −12 eV, or −17 for Ga 4s and Ga 4p. A shell may have gaps between its marks, so its centre is a mean and needn't be a level. Weight in a distant band can pull a mark far out, and the centre too.", "Densities of states are of both spins, and are converged to about 5%, except beside narrow peaks and in dips. Those at the Fermi level are averaged over about 0.1 eV, so beside a steep edge they take in its tail.", "The rest of the states lies in shells that aren't named, such as most elements' outer s, or in no orbital, as between the atoms. Most metals' empty p shells aren't projected on, so their neighbours' counts and shares take in part of that weight.", "These states are calculated without spin–orbit coupling, which would split Pt 5d."], "values": {"filled_shells": {"Pt 5d": {"electrons_per_atom": 9.0, "centre_eV": -3.74, "lower_mark_eV": -5.3, "upper_mark_eV": -2.3}, "Ga 4s": {"electrons_per_atom": 1.2, "centre_eV": -6.69, "lower_mark_eV": -9.4, "upper_mark_eV": -2.0}, "Ga 4p": {"electrons_per_atom": 2.4, "centre_eV": -3.34, "lower_mark_eV": -7.4, "upper_mark_eV": -0.6}}, "states_at_the_fermi_level_per_eV_per_atom": 0.24, "mean_states_per_eV_per_atom_in_ranges_from_the_fermi_level": {"−1.5 to 0 eV": 0.29, "−0.3 to 0 eV": 0.26, "0 to 0.3 eV": 0.23, "0 to 1.5 eV": 0.19}, "shares_at_the_fermi_level_percent": {"Ga 4p": 64, "Pt 5d": 16, "Ga 4s": 7, "the rest": 14}, "states_at_the_fermi_level_per_eV_per_atom_of_its_element": {"Pt 5d": 0.19, "Ga 4s": 0.043, "Ga 4p": 0.39}}, "structure": {"cell": {"a": 4.246, "c": 13.512}, "sites": [["Li", "6c", 0, 0, 0.1989], ["Pt", "3a", 0, 0, 0], ["Ga", "6c", 0, 0, 0.3972]], "relaxed_in": "r²SCAN", "starting_structure": "a calculated one from the Alexandria database"}, "ground_state": {"method": "r²SCAN", "program": "our DFT code", "energy_above_hull_meV_per_atom": 0, "magnetic_order": "none"}, "notes_on_the_results": {"notes": ["Within 1.5 eV of the Fermi level the density of states, per eV and atom and averaged over about 0.1 eV, is highest (0.33) at the lower end of that range. Within 1.5 eV of the Fermi level it is lowest (0.13) at the upper end of that range."]}, "run_times": {"this_property": ["Our DFT code, r²SCAN single point with density of states (5 atoms, 10×10×10 k-mesh, 19×19×19 k-mesh for the density of states): 11 s on 16 vCPUs (Intel Xeon)."]}}